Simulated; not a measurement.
{"formula": "Hf2ZrAl2", "space_group": "P4/mbm", "property": "orbital make-up of the electronic states", "method": {"name": "r²SCAN, with Löwdin's projections of the states", "program": "our DFT code", "known_error": "In our tests on 61 crystals, our DFT code and VASP agreed within 0.05 eV on a centre and 1 point on a share nine times in ten, but another choice of orbitals often changes a share by 10 to 60% of itself, and typically moves a centre by 0.1 eV, or by 0.3 for an early metal's d and 0.7 for a metal's p."}, "notes": ["Our DFT code projects the states on free atoms' orbitals, made orthogonal by Löwdin's method, and our own script averages over energy, so counts and shares are approximate.", "A shell's centre is the mean energy of the middle 80% of its filled states, over all its element's atoms, and its marks are the means around their 10% and 90% points. Its count includes its share of the bonds, so a formally empty shell has one too.", "Energies are from the Fermi level, and states are counted down to −17 eV. A shell may have gaps between its marks, so its centre is a mean and needn't be a level. Weight in a distant band can pull a mark far out, and the centre too.", "Densities of states are of both spins, and are converged to about 5%, except beside narrow peaks and in dips. Those at the Fermi level are averaged over about 0.1 eV, so beside a steep edge they take in its tail.", "The rest of the states lies in shells that aren't named, such as most elements' outer s, or in no orbital, as between the atoms. Most metals' empty p shells aren't projected on, so their neighbours' counts and shares take in part of that weight.", "These states are calculated without spin–orbit coupling, which would split Hf 5d."], "structure": {"cell": {"a": 7.652, "c": 3.397}, "sites": [["Hf", "4g", 0.1773, 0.6773, 0], ["Zr", "2b", 0, 0, 0.5], ["Al", "4h", 0.3801, 0.8801, 0.5]], "relaxed_in": "r²SCAN", "starting_structure": "a calculated one from the Alexandria database"}, "values": {"filled_shells": {"Hf 5d": {"electrons_per_atom": 3.2, "centre_eV": -1.58, "lower_mark_eV": -4.5, "upper_mark_eV": -0.3}, "Zr 4d": {"electrons_per_atom": 2.9, "centre_eV": -1.24, "lower_mark_eV": -3.6, "upper_mark_eV": -0.2}, "Al 3p": {"electrons_per_atom": 2.3, "centre_eV": -2.42, "lower_mark_eV": -5.6, "upper_mark_eV": -0.7}}, "states_at_the_fermi_level_per_eV_per_atom": 0.92, "mean_states_per_eV_per_atom_in_ranges_from_the_fermi_level": {"−1.5 to 0 eV": 1.01, "−0.3 to 0 eV": 0.8, "0 to 0.3 eV": 0.82, "0 to 1.5 eV": 0.53}, "shares_at_the_fermi_level_percent": {"Hf 5d": 47, "Zr 4d": 33, "Al 3p": 9, "the rest": 11}, "states_at_the_fermi_level_per_eV_per_atom_of_its_element": {"Hf 5d": 1.09, "Zr 4d": 1.53, "Al 3p": 0.2}}, "ground_state": {"method": "r²SCAN", "program": "our DFT code", "energy_above_hull_meV_per_atom": 67, "magnetic_order": "none"}, "notes_on_the_results": {"notes": ["Within 1.5 eV of the Fermi level the density of states, per eV and atom and averaged over about 0.1 eV, is highest (1.22) at −1.00 eV. It stays above half of that from −2.03 to +0.33 eV, which reaches beyond those 1.5 eV. Within 1.5 eV of the Fermi level it is lowest (0.37) at +1.40 eV."]}, "run_times": {"this_property": ["Our DFT code, r²SCAN single point with density of states (10 atoms, 275 k-points, 1,539-point k-mesh for the density of states): 22 s on 16 vCPUs (AMD EPYC)."]}}